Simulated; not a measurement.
{"step": "MoO2Cl2* + SiI3* → MoO2Cl* + SiClI3*", "face": "tetragonal MoSi₂(112)", "about": "Part of a network of reactions for the thermal atomic layer deposition of MoSi2 on itself. The slab was cut from the crystal at rev-vdW-DF2's lattice (a = 3.215, c = 7.867 Å), and is 8.3 Å thick, with its lowest 57% of atoms held and Si outermost. In rev-vdW-DF2 it had the lowest surface energy of 19 endings of 9 low-index faces that aren't polar, each in its smallest cell, at chemical potentials midway between those of the film's equilibria with its two neighbouring solids. In rev-vdW-DF2's tests of this slab with Cl, CO and an adatom, a finer k-mesh than the energies' moved an energy of adsorption by up to 0.02 eV (1.8%), a wider cell (where the site was the same) by 0.03 eV (2.3%), and more held layers by 0.09 eV (7.4%), where the percentages are of those energies' mean size. Its outer atoms shift off their symmetric places, in patterns that lie within 0.02 eV a cell of one another. The film is taken to be this form of the crystal, though it may grow in another, or be amorphous.", "method": "Plane-wave PAW DFT in our DFT code. rev-vdW-DF2 made the structures and vibrations, from starts that learned potentials proposed, and r²SCAN+rVV10, optB88-vdW and RPBE are single points on those structures. optB88-vdW is close kin to rev-vdW-DF2, so their agreement shows little, and RPBE has no dispersion, so it binds large fragments too weakly. A star marks what is adsorbed. Each fragment is alone in its cell on a clean face, where a film that grows is crowded and rough. Energies are electronic, with no zero-point energy unless they say so. The slab is Mo24Si60, with its lowest 48 atoms held, in a cell of 1.24 nm² by 25 Å, with a dipole correction. Its k-mesh is 2×2 shifted for structures and 3×3 for energies, which are extrapolated from a Gaussian smearing of 0.2 eV. Each energy had a search for lower electronic states. rev-vdW-DF2's also tested for a magnet, and the other methods have spin only where it found one. Wavenumbers are with the slab held still, so by the reduced mass the stretch of a bond to one of its atoms is too low, by up to about half where that atom is much the lighter. Reactants and products are each at their lowest found, and apart, from runs that aren't among those timed here. For a metal complex that any cycle doses, a whole silane, H2, O2, O3 and N2O, that is only among the forms in which it lands from the gas. Atoms count as bonded within 1.22 times the sum of their covalent radii plus 0.1 Å, and hollows of different stacking aren't told apart.", "search": "The learned potential PET-MAD began 36 scans and 80 guesses with the bonds half made, and refined the lowest, which it also tried at 24 other places. Another learned potential climbed from 32 copies of the lowest tops. DFT tried 3 of the lowest paths, and a lower one may exist. Moves between sites and conformers are taken to be faster than the step. One calculator jumped between all these structures, which is the likely cause of any warning on its trajectory's energy.", "known_errors": ["Against 15 barriers of small molecules on Ru, Rh, Ir and NiAl, derived from measurements (three are those of functionals that match molecular beams, one of them RPBE), the mean absolute error was 0.41 eV (46% of the mean size) in rev-vdW-DF2, 0.50 (55%) in r²SCAN+rVV10, 0.35 (39%) in optB88-vdW and 0.16 (18%) in RPBE. On average rev-vdW-DF2 put the 7 from the gas 0.56 eV (77%) too low, the 5 splittings on the surface 0.29 eV (31%) too low and the 3 recombinations 0.28 eV (22%) too high. In rev-vdW-DF2, 29 differences between them of over 0.2 eV (0.87 on average) were 58% off, and 86% had the right sign. So rev-vdW-DF2 missed our pass mark (0.2 eV and 25%, with differences under 50% off and 85% right in sign). RPBE met it. Trends between faces are barely tested. No measured case had a halogen, a precursor or a large ligand, or was on Mo or a silicide.", "In all 26 whole reactions that were checked against tabulated enthalpies (of metal halides, carbonyls and RuO₄), all four methods put the way from the gaseous precursor to the film too far uphill, by a mean 1.6 to 1.9 eV a molecule (47% to 57% of the mean size). Their spread doesn't show this error, and how it's shared among the steps is unknown.", "A random 162 steps were searched again on PET-MAD alone, about three times as hard and from another seed. In rev-vdW-DF2 its top was over 0.1 eV lower (about 14% of a typical barrier) in 24, and that much higher in 11. Only 10 of the lower ones were converged saddles that lead to the products, and those were at most 0.5 eV lower.", "As a test of the program alone, VASP made r²SCAN+rVV10 single points on the same structures for 1099 steps of smaller fragments without spin. Its barriers differed from our DFT code's by a mean 0.004 eV (0.6% of their mean size), and by at most 0.03."], "outcome": "On the lowest proposed path DFT couldn't converge this step's saddle, so the barrier is only an estimate, which may be too high or too low. The top is no stationary point: DFT relaxed it with its reacting coordinates held where PET-MAD's path was highest, and with springs on any other bond within the adsorbate that was about to part. ", "reaction_energy_eV": {"r²SCAN+rVV10": -0.7, "optB88-vdW": -0.61, "RPBE": -0.78, "signs": "agree"}, "in_rev-vdW-DF2": {"apart": {"MoO2Cl2*": "Mo to 1 Mo and 3 Si; O to 1 Si (×2)", "SiI3*": "Si to 1 Si", "MoO2Cl*": "Mo to 2 Mo and 5 Si; O to 1 Si (×2)", "SiClI3*": "I to 1 Si (×3)"}, "at_the_top": {"bonds_to_the_slab_Å": {"Mo1–Si(s)": [2.54, 2.64, 2.89, 2.89, 2.94], "Mo1–Mo(s)": [3.21, 3.26], "Cl3–Mo(s)": [2.92], "O4–Si(s)": [1.65], "O5–Si(s)": [1.64], "I6–Si(s)": [2.76], "Si7–Si(s)": [2.46]}, "own_bonds_Å": {"Mo1–Cl2": 2.46, "Mo1–Cl3": 2.5, "Mo1–O4": 2.04, "Mo1–O5": 2.03, "I6–Si7": 2.73, "Si7–I8": 2.48, "Si7–I9": 2.49}, "bader_charge_e": -2.58, "bader_charges_e": {"Mo1": 1.29, "Cl2": -0.54, "Cl3": -0.53, "O4": -1.34, "O5": -1.35, "I6": -0.3, "Si7": 0.91, "I8": -0.36, "I9": -0.36}, "work_function_eV": {"clean": 4.58, "with_it": 5.15}, "d_band_centre_of_the_bonded_atoms_when_clean_eV": -0.28, "largest_move_of_a_slab_atom_Å": 0.41, "wavenumbers_cm-1": "31i 21 26 30 44 51 62 74 82 89 99 104 122 136 161 188 205 231 245 268 320 338 369 432 450 646 669", "structure_Å": "Mo1 0.00 0.00 0.97; Cl2 2.08 0.19 2.27; Cl3 -0.45 2.29 1.86; O4 -1.98 0.15 1.44; O5 0.39 -1.92 1.50; I6 3.57 6.37 2.67; Si7 1.58 4.51 2.46; I8 2.28 3.20 4.45; I9 -0.37 5.95 3.01; Si(s) -0.14 -0.11 -1.66; Mo(s) -0.90 2.35 -1.03; Mo(s) 2.29 -0.86 -1.18; Si(s) -1.78 -1.75 -0.50; Si(s) 1.53 1.48 -0.41; Si(s) -2.69 0.80 0.11; Si(s) 0.86 -2.62 0.10; Si(s) 4.03 7.10 0.05; Si(s) 1.24 3.82 0.12"}}, "notes": ["SiClI3* is taken as it lands from the gas, with no full bond from its Si to the slab. A form with one may be much lower, and may be the one in which it lands on another face."], "doubts": ["Some of these results are doubtful; see the notes after them."], "notes_on_the_results": {"doubts": ["MoO2Cl* moves distant atoms of the slab by up to 0.41 Å, so its energy may include a change of the face itself."]}, "run_times": ["a search for a fragment's poses with the learned potential PET-MAD (89 atoms): 1,492 s on 16 vCPUs (AMD EPYC).", "a search for a step's saddles with the learned potential PET-MAD (93 atoms): 3,760 s on 16 vCPUs (AMD EPYC).", "rev-vdW-DF2 search for a saddle and its ends in our DFT code, with the learned potential PET-MAD choosing the steps, 2 runs (93 atoms): 712 to 1,561 s each on 16 vCPUs (AMD EPYC).", "rev-vdW-DF2 relaxation of a slab in our DFT code (84 atoms): 23 s on 16 vCPUs (AMD EPYC).", "rev-vdW-DF2 single point on a slab in our DFT code, with a search for lower electronic states, 3 runs (84 to 93 atoms): 16 to 236 s each on 16 vCPUs (AMD EPYC).", "r²SCAN+rVV10 single point on a slab in our DFT code, with a search for lower electronic states, 2 runs (84 to 93 atoms): 92 to 299 s each on 16 vCPUs (AMD EPYC, Intel Xeon).", "optB88-vdW single point on a slab in our DFT code, with a search for lower electronic states, 2 runs (84 to 93 atoms): 29 to 41 s each on 16 vCPUs (AMD EPYC).", "RPBE single point on a slab in our DFT code, with a search for lower electronic states, 2 runs (84 to 93 atoms): 34 to 41 s each on 16 vCPUs (AMD EPYC).", "searches for saddles and their ends with a learned potential, and not DFT (93 atoms): 23 s on one shared H100.", "rev-vdW-DF2 force constants of an adsorbate by finite differences in our DFT code, 2 runs (93 atoms): 565 to 712 s each on 16 vCPUs (AMD EPYC, Intel Xeon)."]}